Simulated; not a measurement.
{"formula": "LiScSi2O6", "space_group": "P2_1/c", "property": "effective masses", "method": {"name": "r²SCAN without spin–orbit coupling or phonons, as the bare bands' conductivity masses, averaged over each edge's carriers at 300 K", "program": "The DFT code and BoltzTraP2 26.3.1"}, "notes": ["A carrier's mass is the harmonic mean over directions.", "The distance to the next band is the least at one k-point, among the states within 0.1 eV of the edge.", "Coordinates of k are in the reciprocal axes of the conventional cell.", "The remaining notes are on the crystal's structure and ground state.", "The gap in r²SCAN is typically 20 to 30% too narrow, by our tests."], "caution": "Some of these results are doubtful; see the notes after them.", "values": {"electron_mass_mₑ": 4.9, "electron_masses_by_direction_mₑ": {"at 5° from the normal to the ab plane": 2.7, "at 5° from a": 8.6, "along b": 8.7}, "electron_density_of_states_mass_mₑ": 9.9, "effective_density_of_conduction_states_at_300_K_per_cm3": 7.8e+20, "conduction_bottom_at": "zone-boundary point k = (0.5, 0, −0.5)", "distance_to_the_next_conduction_band_eV": 0.0, "hole_mass_mₑ": 6.0, "hole_masses_by_direction_mₑ": {"at 4° from c": 2.9, "along b": 9.1, "at 4° from the normal to the bc plane": 27}, "hole_density_of_states_mass_mₑ": 6.5, "effective_density_of_valence_states_at_300_K_per_cm3": 4.1e+20, "valence_top_at": "zone-boundary point k = (0.5, 0, 0)", "distance_to_the_next_valence_band_eV": 0.0}, "structure": {"cell": {"a": 9.377, "b": 8.979, "c": 5.347, "beta": 101.96}, "sites": [["Li", "4e", 0.2482, 0.0027, 0.0085], ["Sc", "4e", 0.2505, 0.1434, 0.5099], ["Si", "4e", 0.05, 0.6635, 0.7626], ["Si", "4e", 0.4501, 0.6638, 0.2189], ["O", "4e", 0.1071, 0.744, 0.5276], ["O", "4e", 0.1199, 0.5, 0.7844], ["O", "4e", 0.1283, 0.1673, 0.796], ["O", "4e", 0.3712, 0.1649, 0.2211], ["O", "4e", 0.3749, 0.505, 0.2382], ["O", "4e", 0.398, 0.7264, 0.9267]], "relaxed_in": "r²SCAN", "starting_structure": "a calculated one from the Materials Project"}, "ground_state": {"method": "r²SCAN", "program": "dft", "energy_above_hull_meV_per_atom": 0, "magnetic_order": "none"}, "notes_on_the_results": {"notes": ["Two bands meet at the conduction bottom, to within 5 meV."], "on_the_method": {"known_error": "We have no test on bands as narrow as its electrons' and holes', whose masses depend strongly on the functional, and whose real carriers often hop as small polarons."}}, "run_times": {"this_property": ["r²SCAN single point with band energies, 5 runs (40 atoms, 24 k-points): from 15 s (bands at 48 k-points) to 51 s (bands at 320 k-points) on 16 vCPUs (AMD EPYC), summing to 2.9 min.", "BoltzTraP2, band interpolation and Boltzmann transport (40 atoms, 16 bands, 462 irreducible k-points): 7 s on 4 vCPUs (AMD EPYC).", "Together these used 47 vCPU-minutes."]}}